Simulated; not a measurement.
{"formula": "Sr2Rh3Cu", "space_group": "R-3m", "property": "plasma frequency and Fermi velocity", "method": {"name": "r²SCAN", "program": "The DFT code and BoltzTraP2 26.3.1", "known_error": "In our tests on 28 metals, its plasma frequencies missed the measured ones by 13% in the median and were mostly too high, most of all in the magnets Fe and FeSn, at 1.7 and 2.6 times the measured."}, "notes": ["BoltzTraP2 interpolated the bands from 663 irreducible k-points. The sums over the Fermi surface are at 300 K, without spin–orbit coupling. The plasma frequency is Drude's, unscreened. All electrons are taken to have one mean free path λ, which isn't calculated. Correlations that make electrons heavier are left out.", "These are the figures of the magnetic order that is given, and can change much with that order.", "The remaining notes are on the crystal's structure and ground state.", "r²SCAN can give a metal moments that are too large, or that the real one lacks, and can choose the wrong order."], "caution": "The crystal's structure or ground state is in some doubt; see the notes after the results.", "structure": {"cell": {"a": 5.448, "c": 13.152}, "sites": [["Sr", "6c", 0, 0, 0.3768], ["Rh", "9d", 0.5, 0, 0.5], ["Cu", "3a", 0, 0, 0]], "relaxed_in": "r²SCAN", "starting_structure": "a calculated one from the Alexandria database"}, "values": {"plasma_frequency_eV": 3.24, "rms_fermi_velocity_1e5_m_per_s": 3.56, "resistivity_times_mean_free_path_1e-16_ohm_m2": 20.0, "lowest_plasma_frequency_eV": 1.02, "highest_plasma_frequency_eV": 3.91, "resistivity_times_mean_free_path_along_best_axis_1e-16_ohm_m2": 13.9, "resistivity_times_mean_free_path_along_worst_axis_1e-16_ohm_m2": 157}, "ground_state": {"method": "r²SCAN", "program": "dft", "energy_above_hull_meV_per_atom": 0, "magnetic_order": "antiferromagnetic", "kind_of_order_is_decided_in_this_method": false}, "notes_on_the_results": {"notes": ["The plasma frequency is 3.91 eV in the ab plane and 1.02 along c, with a root mean square of 3.24. On their own k-mesh, these sums have 0.60 states per eV and atom at the Fermi level.", "The resistivity times λ is 13.9 × 10⁻¹⁶ Ω m² in the ab plane and 157 along c, with a harmonic mean of 20.0.", "The remaining notes are on the crystal's structure and ground state.", "The magnetic order is undecided, since the lowest states are too close to rank with confidence.", "The ground state leaves out spin–orbit coupling, which is strong on Rh, and can change or remove the moments, and with them the order and any gap."]}, "run_times": {"this_property": ["r²SCAN single point with band energies, 7 runs (12 atoms, 512 k-points, spin-polarised): from 23 s (bands at 48 k-points) to 59 s (bands at 320 k-points) on 16 vCPUs (AMD EPYC), summing to 5.5 min.", "BoltzTraP2, band interpolation and Boltzmann transport, 4 runs (12 atoms, 24 bands): from 7 s (48 irreducible k-points) to 11 s (663 irreducible k-points) on 4 vCPUs (AMD EPYC), summing to 34 s.", "r²SCAN single point with band energies (12 atoms, 512 k-points, bands at 320 k-points, spin-polarised): 66 s on 16 vCPUs (AMD EPYC).", "Together these used 1.8 vCPU-hours."]}}